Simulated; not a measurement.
{"step": "ZrCp2Cl2* + H* → ZrCpCl2* + CpH*", "abbreviations": {"CpH": "cyclopentadiene, C5H6", "Cp": "cyclopentadienyl, C5H5"}, "face": "ZrSi₂(021)", "about": "Part of a network of reactions for the thermal atomic layer deposition of ZrSi2 on itself. The slab was cut from the crystal at rev-vdW-DF2's lattice (a = 3.698, b = 14.789, c = 3.674 Å), and is 8.9 Å thick, with its lowest 56% of atoms held and Si outermost. In rev-vdW-DF2 it had the lowest surface energy, by only 2.8%, of 36 endings of 9 low-index faces that aren't polar, each in its smallest cell, at chemical potentials midway between those of the film's equilibria with its two neighbouring solids. In rev-vdW-DF2's tests of this slab with Cl, CO and an adatom, a finer k-mesh than the energies' moved an energy of adsorption by up to 0.02 eV (1.3%), a wider cell (where the site was the same) by 0.03 eV (2.3%), and more held layers by 0.10 eV (7.1%), where the percentages are of those energies' mean size. By rev-vdW-DF2's static energies this ending would take up more Si even at the film's Si-poor limit, so a lone fragment here binds to a face that would probably be partly covered.", "method": "Plane-wave PAW DFT in our DFT code. rev-vdW-DF2 made the structures and vibrations, from starts that learned potentials proposed, and r²SCAN+rVV10, optB88-vdW and RPBE are single points on those structures. optB88-vdW is close kin to rev-vdW-DF2, so their agreement shows little, and RPBE has no dispersion, so it binds large fragments too weakly. A star marks what is adsorbed. Each fragment is alone in its cell on a clean face, where a film that grows is crowded and rough. Energies are electronic, with no zero-point energy unless they say so. The slab is Zr30Si60, with its lowest 50 atoms held, in a cell of 1.53 nm² by 27.5 Å, with a dipole correction. Its k-mesh is 2×2 shifted for structures and 2×2 shifted for energies, which are extrapolated from a Gaussian smearing of 0.2 eV. Each energy had a search for lower electronic states. rev-vdW-DF2's also tested for a magnet, and the other methods have spin only where it found one. Wavenumbers are with the slab held still, so by the reduced mass the stretch of a bond to one of its atoms is too low, by up to about half where that atom is much the lighter. Reactants and products are each at their lowest found, and apart, from runs that aren't among those timed here. For a metal complex that any cycle doses, a whole silane, H2, O2, O3 and N2O, that is only among the forms in which it lands from the gas. Atoms count as bonded within 1.22 times the sum of their covalent radii plus 0.1 Å, and hollows of different stacking aren't told apart.", "search": "The learned potential PET-MAD began 64 scans, and refined the lowest. Another learned potential climbed from 32 copies of the lowest tops. A second search began from a low pose of ZrCp2Cl2* that DFT had relaxed. DFT tried 3 of the lowest paths, and a lower one may exist. Moves between sites and conformers are taken to be faster than the step. One calculator jumped between all these structures, which is the likely cause of any warning on its trajectory's energy.", "known_errors": ["Against 15 barriers of small molecules on Ru, Rh, Ir and NiAl, derived from measurements (three are those of functionals that match molecular beams, one of them RPBE), the mean absolute error was 0.41 eV (46% of the mean size) in rev-vdW-DF2, 0.50 (55%) in r²SCAN+rVV10, 0.35 (39%) in optB88-vdW and 0.16 (18%) in RPBE. On average rev-vdW-DF2 put the 7 from the gas 0.56 eV (77%) too low, the 5 splittings on the surface 0.29 eV (31%) too low and the 3 recombinations 0.28 eV (22%) too high. In rev-vdW-DF2, 29 differences between them of over 0.2 eV (0.87 on average) were 58% off, and 86% had the right sign. So rev-vdW-DF2 missed our pass mark (0.2 eV and 25%, with differences under 50% off and 85% right in sign). RPBE met it. Trends between faces are barely tested. No measured case had a halogen, a precursor or a large ligand, or was on Mo or a silicide.", "In all 26 whole reactions that were checked against tabulated enthalpies (of metal halides, carbonyls and RuO₄), all four methods put the way from the gaseous precursor to the film too far uphill, by a mean 1.6 to 1.9 eV a molecule (47% to 57% of the mean size). Their spread doesn't show this error, and how it's shared among the steps is unknown.", "A random 162 steps were searched again on PET-MAD alone, about three times as hard and from another seed. In rev-vdW-DF2 its top was over 0.1 eV lower (about 14% of a typical barrier) in 24, and that much higher in 11. Only 10 of the lower ones were converged saddles that lead to the products, and those were at most 0.5 eV lower.", "As a test of the program alone, VASP made r²SCAN+rVV10 single points on the same structures for 1099 steps of smaller fragments without spin. Its barriers differed from our DFT code's by a mean 0.004 eV (0.6% of their mean size), and by at most 0.03."], "outcome": "The top is a saddle that was converged on DFT's forces, with a negative curvature along its mode. DFT relaxations from its two sides gave the structures before and after it. Those could stop at 0.05 eV/Å, so either may be a shelf and no true minimum. It's the highest point of a path of several stages, not all of which DFT followed.", "top_above_the_reactants_eV": {"rev-vdW-DF2": 1.5, "r²SCAN+rVV10": 1.65, "optB88-vdW": 1.54, "RPBE": 1.62, "range": "0.15 eV, 10% of their mean size (0.15 eV without RPBE)"}, "reaction_energy_eV": {"rev-vdW-DF2": -0.89, "r²SCAN+rVV10": -0.97, "optB88-vdW": -0.73, "RPBE": -0.62, "range": "0.35 eV, 44% of their mean size (0.24 eV without RPBE)", "signs": "agree"}, "rates": {"about": "By transition-state theory, at kT/h over the highest in free energy of the top and the two sides, with no tunnelling, diffusion or count of equivalent paths. Where two fragments meet, a constant is per site, and is to be multiplied by both coverages. The adsorbate's atoms vibrate harmonically on a rigid slab, with imaginary modes and those under 50 cm⁻¹ raised to that, which understates the entropy of what is loosely bound.", "°C": [200, 300, 400], "forward": {"rev-vdW-DF2_zero_point_change_to_the_top_eV": -0.1, "rev-vdW-DF2_prefactor_over_the_top_at_300_°C_per_s": "8.7e+12", "log10_rate_constant_per_s": {"rev-vdW-DF2": [-2.0, 0.7, 2.5], "r²SCAN+rVV10": [-3.7, -0.7, 1.4], "optB88-vdW": [-2.5, 0.3, 2.2], "RPBE": [-3.3, -0.4, 1.6], "range": [1.7, 1.4, 1.1], "range_without_RPBE": [1.7, 1.4, 1.1]}}, "backward": {"rev-vdW-DF2_zero_point_change_to_the_top_eV": -0.16, "rev-vdW-DF2_prefactor_over_the_top_at_300_°C_per_s": "5.5e+13", "log10_rate_constant_per_s": {"rev-vdW-DF2": [-10.1, -5.9, -2.9], "r²SCAN+rVV10": [-12.6, -7.9, -4.6], "optB88-vdW": [-8.8, -4.8, -2.0], "RPBE": [-8.5, -4.5, -1.7], "range": [4.1, 3.4, 2.9], "range_without_RPBE": [3.8, 3.1, 2.6]}}}, "in_rev-vdW-DF2": {"apart": {"ZrCp2Cl2*": "Zr to 1 Si; Cl to 1 Zr (×2)", "H*": "H to 1 Si and 1 Zr", "ZrCpCl2*": "Zr to 3 Si and 3 Zr; Cl to 1 Zr (×2)", "CpH*": "C to 1 Si (×2)"}, "along_the_path": {"before": {"eV_against_the_top_on_the_structures_mesh": -0.11, "parting_Zr1–C18_Å": 2.5, "forming_C20–H24_Å": 2.21, "bonded": "Zr to 2 Si; Cl to 1 Zr (×2); H to 1 Si"}, "top": {"eV_against_the_top_on_the_structures_mesh": 0.0, "parting_Zr1–C18_Å": 2.62, "forming_C20–H24_Å": 1.64, "bonded": "Zr to 2 Si; Cl to 1 Zr (×2); H to 1 Si"}, "after": {"eV_against_the_top_on_the_structures_mesh": -0.96, "parting_Zr1–C18_Å": 4.1, "forming_C20–H24_Å": 1.11, "bonded": "Zr to 2 Si and 3 Zr; Cl to 1 Zr (×2)"}}, "at_the_top": {"bonds_to_the_slab_Å": {"Zr1–Si(s)": [2.96, 3.04], "Cl22–Zr(s)": [2.67], "Cl23–Zr(s)": [2.85], "H24–Si(s)": [1.69]}, "own_bonds_Å": {"Zr1–C2": 2.53, "Zr1–C4": 2.53, "C2–C4": 1.42, "Zr1–C6": 2.53, "C4–C6": 1.42, "Zr1–C8": 2.54, "C6–C8": 1.42, "Zr1–C10": 2.52, "C2–C10": 1.42, "C8–C10": 1.42, "C12–C14": 1.41, "C14–C16": 1.4, "Zr1–C18": 2.62, "C16–C18": 1.42, "C12–C20": 1.42, "C18–C20": 1.46, "Zr1–Cl22": 2.58, "Zr1–Cl23": 2.51, "Zr1–H24": 2.36}, "bader_charge_e": -0.51, "bader_charges_e": {"Zr1": 1.89, "C2": -0.13, "C4": -0.13, "C6": -0.14, "C8": -0.14, "C10": -0.18, "C12": -0.06, "C14": -0.03, "C16": -0.04, "C18": -0.22, "C20": -0.1, "Cl22": -0.7, "Cl23": -0.66}, "work_function_eV": {"clean": 4.93, "with_it": 4.45}, "d_band_centre_of_the_bonded_atoms_when_clean_eV": 1.3, "largest_move_of_a_slab_atom_Å": 0.18, "wavenumbers_cm-1": "658i 41 46 51 58 73 92 103 123 142 144 150 171 187 201 216 230 248 261 286 300 305 566 583 593 594 708 718 764 793 799 806 813 819 828 829 834 880 892 904 971 987 1004 1008 1013 1049 1050 1054 1062 1089 1123 1126 1240 1248 1309 1351 1363 1363 1417 1425 1427 1431 3072 3075 3097 3103 3111 3127 3129 3145 3150 3166", "structure_Å": "Zr1 0.00 0.00 1.82; C2 1.77 0.70 3.49; H3 1.91 1.76 3.66; C4 0.88 -0.15 4.19; H5 0.25 0.13 5.02; C6 1.00 -1.46 3.63; H7 0.44 -2.34 3.94; C8 1.97 -1.41 2.60; H9 2.32 -2.26 2.02; C10 2.43 -0.07 2.50; H11 3.21 0.28 1.83; C12 -3.97 0.24 2.65; H13 -4.90 0.29 2.08; C14 -3.67 -0.69 3.65; H15 -4.29 -1.54 3.95; C16 -2.41 -0.38 4.19; H17 -1.91 -0.94 4.99; C18 -1.87 0.74 3.49; H19 -1.19 1.46 3.93; C20 -2.88 1.14 2.52; H21 -2.95 2.15 2.11; Cl22 -0.11 2.57 1.72; Cl23 -1.57 -1.96 1.65; H24 -2.13 0.74 1.12; Si(s) -1.79 0.69 -0.54; Si(s) 0.98 -1.63 -0.44; Zr(s) 0.09 2.78 -0.94; Zr(s) -1.73 -2.00 -1.19"}}, "notes": ["Whatever has over nine atoms other than H is in a wider cell than the rest. Each energy is taken against its own cell's clean slab."], "run_times": ["a search for a fragment's poses with the learned potential PET-MAD (113 atoms): 1,289 s on 16 vCPUs (Intel Xeon).", "a search for a step's saddles with the learned potential PET-MAD, 2 runs (114 atoms): 5,170 to 6,489 s each on 16 vCPUs (Intel Xeon).", "rev-vdW-DF2 search for a saddle and its ends in our DFT code, with the learned potential PET-MAD choosing the steps, 3 runs (114 atoms): 769 to 17,529 s each on 16 vCPUs (AMD EPYC, Intel Xeon).", "rev-vdW-DF2 relaxation of a slab in our DFT code (90 atoms): 52 s on 16 vCPUs (AMD EPYC).", "rev-vdW-DF2 single point on a slab in our DFT code, with a search for lower electronic states, 3 runs (90 to 114 atoms): 38 to 304 s each on 16 vCPUs (AMD EPYC, Intel Xeon).", "r²SCAN+rVV10 single point on a slab in our DFT code, with a search for lower electronic states, 2 runs (90 to 114 atoms): 129 to 190 s each on 16 vCPUs (AMD EPYC, Intel Xeon).", "optB88-vdW single point on a slab in our DFT code, with a search for lower electronic states, 2 runs (90 to 114 atoms): 42 to 56 s each on 16 vCPUs (AMD EPYC, Intel Xeon).", "RPBE single point on a slab in our DFT code, with a search for lower electronic states, 2 runs (90 to 114 atoms): 34 to 39 s each on 16 vCPUs (AMD EPYC).", "searches for saddles and their ends with a learned potential, and not DFT (114 atoms): 12 s on one shared H100.", "rev-vdW-DF2 relaxation of a held top in our DFT code, with the learned potential PET-MAD choosing the steps (114 atoms): 93 s on 16 vCPUs (Intel Xeon).", "rev-vdW-DF2 force constants of an adsorbate by finite differences in our DFT code, 4 runs (114 atoms): 664 to 975 s each on 16 vCPUs (AMD EPYC, Intel Xeon)."]}